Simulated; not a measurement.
{"formula": "Tl3CeBr2Cl6", "space_group": "P2/m", "property": "Bader charges", "method": {"name": "r²SCAN+rVV10, with Bader's analysis of the density", "program": "our DFT code", "known_error": "In our tests on over 100 crystals, our DFT code's and VASP's mean charges of an element differed by 0.01 e in the median, and by about 0.3 e at most, in perchlorates, where our DFT code's match a calculation with all the electrons."}, "notes": ["Sites are numbered by element in the order of the structure's list, and are given only where an element's atoms differ by 0.05 e or more.", "A Bader charge is not an oxidation state: in a salt it's usually smaller, and in an alloy it also counts how the atoms share the space.", "Our own script averages the atoms' charges, and gives any maximum of the density on a bond between two like atoms of a non-metal or metalloid to those atoms.", "The values leave out spin–orbit coupling."], "caution": "The crystal's structure or ground state is in some doubt; see the notes after the results.", "values": {"mean_charges_e": {"Tl": 0.81, "Ce": 2.2, "Br": -0.46, "Cl": -0.62}, "charges_of_unlike_sites_e": {"Tl1": 1.2, "Tl2": 0.77, "Tl3": 0.72, "Br1": -0.35, "Br2": -0.58}, "mean_basin_volumes_Å3": {"Tl": 30.4, "Ce": 17.8, "Br": 40.9, "Cl": 33.3}}, "structure": {"cell": {"a": 6.18, "b": 8.022, "c": 16.165, "beta": 90.36}, "sites": [["Tl", "1a", 0, 0, 0], ["Tl", "1f", 0, 0.5, 0.5], ["Tl", "4o", 0.4366, 0.231, 0.7469], ["Ce", "1e", 0.5, 0.5, 0], ["Ce", "1g", 0.5, 0, 0.5], ["Br", "2m", 0.2025, 0, 0.1363], ["Br", "2n", 0.1418, 0.5, 0.6955], ["Cl", "2m", 0.1998, 0, 0.6146], ["Cl", "2n", 0.2964, 0.5, 0.1394], ["Cl", "4o", 0.25, 0.2642, 0.9342], ["Cl", "4o", 0.3058, 0.2359, 0.4136]], "relaxed_in": "r²SCAN+rVV10", "starting_structure": "a calculated one from the Alexandria database"}, "ground_state": {"method": "r²SCAN+rVV10", "program": "our DFT code", "energy_above_hull_meV_per_atom": 81, "magnetic_order": "none"}, "notes_on_the_results": {"notes": ["The basins leave out 2% of the cell, where the density is under 0.001 electrons per bohr³.", "The remaining notes are on the crystal's structure and ground state.", "The crystal's relaxation began in space group C2/m with 12 atoms in the primitive cell, and didn't keep that symmetry.", "In r²SCAN+rVV10, a gap as narrow as this crystal's is often half the real one, or less."]}, "run_times": {"this_property": ["Our DFT code, r²SCAN+rVV10 single point with Bader charges (24 atoms, 120 k-points): 72 s on 16 vCPUs (Intel Xeon)."]}}